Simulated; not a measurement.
{"formula": "LaTa7O19", "space_group": "P-6c2", "property": "thermal expansion", "method": {"name": "the quasi-harmonic approximation to first order (Grüneisen's relation), by finite displacements in r²SCAN", "program": "The DFT code for the forces and stresses, with our own scripts for the phonons and their sums", "known_error": "In our test of r²SCAN on 31 insulators without moments, mostly simple and all bonded in three dimensions, which left out unsettled results, the mean coefficient near 300 K was typically 9% from the measured one, and nine in ten were within 20%."}, "notes": ["The values leave out spin–orbit coupling.", "The remaining notes are on the crystal's structure and ground state.", "In a wide-gap oxide of Ti, V, Nb, Ta, Mo or W, the gap in r²SCAN is typically 0 to 15% below the measured edge of absorption, by our tests.", "With spin–orbit coupling a gap in r²SCAN is usually too narrow, so it needn't be nearer the real one than the gap without."], "caution": "Some of these results are doubtful; see the notes after them.", "structure": {"cell": {"a": 6.243, "c": 20.029}, "sites": [["La", "2a", 0, 0, 0], ["Ta", "2c", "1/3", "2/3", 0], ["Ta", "12l", 0.0265, 0.3351, 0.1563], ["O", "4g", 0, 0, 0.1327], ["O", "4h", "1/3", "2/3", 0.1681], ["O", "6k", 0.0425, 0.2905, 0.25], ["O", "12l", 0.0977, 0.3888, 0.0575], ["O", "12l", 0.4206, 0.0877, 0.6538]], "relaxed_in": "r²SCAN", "starting_structure": "a calculated one from the Materials Project"}, "values": {"mean_linear_expansion_at_300_K_1e-6_per_K": null}, "ground_state": {"method": "r²SCAN", "program": "dft", "energy_above_hull_meV_per_atom": 0, "magnetic_order": "none"}, "notes_on_the_results": {"notes": ["The expansion isn't settled, since at the wavevectors that were sampled some modes change so steeply with strain that by 300 K the terms which this first-order theory leaves out are large. The mode most at fault lies at 26 cm⁻¹, with 83% of its kinetic energy on Ta, and has a Grüneisen parameter of 44.6. Taken at face value it gives a mean linear coefficient of 8.6 × 10⁻⁶/K. The numbers that follow may be far off, and aren't counted as results. The phonons are frozen waves at one special wavevector, in a supercell of 108 atoms, with the crystal pulled and pushed by up to 0.8%. The wavevectors were chosen by the learned potential PET-MAD, which gives 6.4 × 10⁻⁶/K for the mean coefficient at 300 K, on a structure that the potential relaxed and DFT didn't.", "At 300 K the mean linear coefficient is 8.6 × 10⁻⁶/K: 13.3 across c and −0.8 along c. The mean coefficient is 5.9 at 100 K, 7.5 at 200 K, 9.2 at 400 K, 9.6 at 500 K, 9.9 at 700 K and 10.1 at 1000 K, and averages 9.7 from 300 to 1000 K. By 1300 K its length along an axis has changed by over 1.7%, beyond which this first-order theory isn't trusted. At face value, and if the crystal stays solid, it gives 10.2 at 1300 K. The modes and the stiffness are kept as at 0 K, so above 300 K a real crystal's coefficient usually rises further than these do.", "At 300 K the coefficient is the mean Grüneisen parameter, 2.07, times the heat capacity, 2.47 J/(K cm³), over three times the bulk modulus, 198.0 GPa by Reuss's bound, all at the volume that zero-point motion gives at 0 K. The first two multiply to the thermal pressure coefficient, by which the pressure rises at fixed volume: 5.11 MPa/K. The full quasi-harmonic approximation, which lets the crystal soften as it swells, runs away by 300 K. Here the full approximation takes each frequency as a straight line in the strain. In our test on seven cubic crystals, a fifth to a third of its rise over the first-order value came from that simplification.", "The lowest third of the modes, at 144 cm⁻¹ on average and with 58% of their kinetic energy on Ta, have a Grüneisen parameter of 3.39, and add 6.0 × 10⁻⁶/K to the mean coefficient. For the middle third (324 cm⁻¹, 82% on O) those are 0.82 and 1.2, and for the highest (651 cm⁻¹, 98% on O) 1.54 and 1.4. Each parameter may be off by 0.4 or more. Modes with a negative Grüneisen parameter cancel under 1% of what the rest adds.", "If the cell were held, the thermal pressure would grow by 6.28 across c and 2.40 along c, in MPa/K. The compliances that turn that into strain, at the volume of 0 K, are S₁₁ + S₁₂ = 2.33, S₁₃ = −0.57 and S₃₃ = 2.67 per TPa.", "Zero-point motion changes the static crystal's volume by +0.57%, and warming to 300 K by a further +0.57%, which makes 12.66 Å³ per atom. That takes the bulk modulus from the static crystal's 201.4 GPa to 194.0. The heat capacity at 300 K is 18.7 J/(K·mol of atoms) at constant volume, and 19.0 at constant pressure.", "The calculated modes' frequencies follow, in cm⁻¹ at the volume of 0 K, with each one's Grüneisen parameter under an even pressure in brackets. At L: 2 × 25 (45), 2 × 41 (19), 2 × 75 (2.20), 2 × 76 (0.97), 2 × 82 (1.65), 2 × 86 (2.54), 2 × 91 (2.23), 2 × 103 (1.14), 2 × 114 (2.32), 2 × 119 (1.11), 2 × 124 (1.84), 2 × 128 (1.16), 2 × 142 (−0.33), 2 × 159 (−0.15), 2 × 164 (1.31), 2 × 166 (0.65), 2 × 170 (0.97), 2 × 176 (0.49), 2 × 179 (0.39), 2 × 182 (1.55), 2 × 186 (0.32), 2 × 202 (0.82), 2 × 203 (−0.54), 2 × 215 (0.54), 2 × 220 (1.08), 2 × 230 (0.13), 2 × 233 (0.34), 2 × 234 (0.04), 2 × 236 (0.16), 2 × 249 (0.13), 2 × 255 (0.25), 2 × 258 (1.07), 2 × 266 (1.32), 2 × 277 (0.34), 2 × 281 (0.75), 2 × 289 (0.95), 2 × 293 (0.73), 2 × 297 (0.93), 2 × 302 (1.28), 2 × 311 (0.97), 2 × 315 (0.26), 2 × 318 (0.70), 2 × 323 (1.14), 2 × 332 (1.28), 2 × 340 (1.64), 2 × 359 (0.69), 2 × 368 (0.68), 2 × 380 (1.07), 2 × 384 (1.05), 2 × 401 (0.99), 2 × 406 (1.13), 2 × 414 (0.86), 2 × 419 (1.36), 2 × 443 (0.78), 2 × 450 (0.47), 2 × 455 (0.78), 2 × 482 (1.55), 2 × 486 (1.28), 2 × 494 (1.96), 2 × 513 (2.31), 2 × 527 (2.04), 2 × 549 (2.00), 2 × 563 (1.27), 2 × 580 (1.79), 2 × 589 (1.82), 2 × 596 (1.91), 2 × 603 (1.71), 2 × 632 (1.64), 2 × 637 (1.79), 2 × 649 (1.79), 2 × 657 (1.81), 2 × 686 (1.76), 2 × 705 (1.59), 2 × 712 (1.68), 2 × 757 (1.40), 2 × 819 (1.13), 2 × 843 (1.07), 2 × 872 (1.16), 2 × 877 (0.96), 2 × 903 (1.00), 2 × 932 (0.96).", "In DFT the crystal has no imaginary mode at the wavevectors that were calculated for these numbers, near the volume that zero-point motion gives it. It is stable throughout the zone in the learned potential PET-MAD, on a structure that the potential relaxed and DFT didn't. Left out are defects, melting and other changes of phase, and any anharmonicity beyond the modes' shift with strain.", "A separate calculation of its harmonic spectrum, by frozen waves, found no imaginary mode at its own wavevectors.", "The remaining notes are on the crystal's structure and ground state.", "The ground state's band edges weren't searched for again with spin–orbit coupling, so its gap with that may be too wide."]}, "run_times": {"this_property": ["The learned potential PET-MAD, relaxation, and quasi-harmonic phonons in supercells (54-atom unit cell): 10 min on 16 vCPUs (AMD EPYC).", "The learned potential PET-OMat, relaxation, and quasi-harmonic phonons in supercells (54-atom unit cell): 7.4 min on 16 vCPUs (AMD EPYC).", "r²SCAN single point, 200 runs: from 14 s (54 atoms, 50 k-points) to 57 s (108 atoms, 8 k-points) on 16 vCPUs (AMD EPYC), summing to 1.8 h.", "Together these used 34 vCPU-hours."]}}